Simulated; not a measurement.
{"formula": "Co2NiPt9", "space_group": "P4/mmm", "property": "band gap", "method": {"name": "HSE06, without phonons or spin–orbit coupling", "program": "dft", "known_error": "In our tests HSE06 closed several narrow gaps, of up to 0.3 eV, and an optical one of 0.75 eV. A zero can also be false where the real crystal has a lower symmetry."}, "notes": ["The remaining notes are on the crystal's structure and ground state.", "r²SCAN puts the magnetic metals Cr, Fe and Co too low in energy beside many of their compounds, so one that has been made can seem unstable, most of all where that element is among its competing phases.", "r²SCAN can give a metal moments that are too large, or that the real one lacks, and can choose the wrong order."], "values": {"band_gap_eV": 0.0}, "structure": {"cell": {"a": 3.862, "c": 11.598}, "sites": [["Co", "2g", 0, 0, 0.3311], ["Ni", "1a", 0, 0, 0], ["Pt", "1c", 0.5, 0.5, 0], ["Pt", "2e", 0, 0.5, 0.5], ["Pt", "2h", 0.5, 0.5, 0.3333], ["Pt", "4i", 0, 0.5, 0.1665]], "relaxed_in": "r²SCAN", "starting_structure": "a calculated one from the Alexandria database"}, "ground_state": {"method": "r²SCAN", "program": "dft", "energy_above_hull_meV_per_atom": 3, "band_gap_eV": 0.0, "band_gap_with_spin_orbit_eV": 0.0, "magnetic_order": "ferromagnetic"}, "notes_on_the_results": {"notes": ["Neither spin has a gap at the Fermi level in HSE06."]}, "run_times": {"this_property": ["HSE06 single point with band energies (12 atoms, 147 k-points, bands at 12 k-points, spin-polarised): 84 s on 16 vCPUs (AMD EPYC).", "HSE06 single point (12 atoms, 147 k-points, spin-polarised): 78 s on 16 vCPUs (AMD EPYC).", "Together these used 43 vCPU-minutes."]}}